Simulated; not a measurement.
{"formula": "WTe2", "space_group": "P-6m2", "property": "piezoelectric response", "method": {"name": "r²SCAN+rVV10, from the Berry phases and stresses of strained cells, the Born charges and the vibrations at Γ, at 0 K, with the response to a field in r²SCAN", "program": "dft", "known_error": "In our tests of r²SCAN on three crystals like wurtzite, d₃₃ was 2 to 20% from the measured one, and a soft crystal's coefficients, or those whose electrons' and atoms' parts largely cancel, can be much further off."}, "notes": ["The coefficients are the independent ones of one domain, in Voigt's notation, with x along a and y in the plane of a and b. e is for a held strain, and d for a free crystal. Both change sign in the inverted crystal.", "The values leave out spin–orbit coupling.", "The remaining notes are on the crystal's structure and ground state.", "Without spin–orbit coupling, a narrow gap in r²SCAN+rVV10 of a compound of Sb, Te, Hg or Tl can be too wide as well as too narrow.", "With spin–orbit coupling a gap in r²SCAN+rVV10 is usually too narrow, so it needn't be nearer the real one than the gap without."], "caution": "Some of these results are doubtful; see the notes after them.", "structure": {"cell": {"a": 3.538, "c": 22.061}, "sites": [["W", "1a", 0, 0, 0], ["W", "2h", "1/3", "2/3", 0.3222], ["Te", "2g", 0, 0, 0.2406], ["Te", "2g", 0, 0, 0.4038], ["Te", "2h", "1/3", "2/3", 0.0816]], "relaxed_in": "r²SCAN+rVV10", "starting_structure": "a calculated one from the Alexandria database"}, "values": {"largest_longitudinal_e_C_per_m2": null, "largest_longitudinal_d_pC_per_N": null, "largest_shear_d_pC_per_N": null, "size_of_hydrostatic_d_pC_per_N": null, "largest_longitudinal_g_mV_m_per_N": null, "largest_thickness_coupling_k2_percent": null, "largest_shear_thickness_coupling_k2_percent": null, "largest_clamped_film_e31f_C_per_m2": null, "largest_harvesting_figure_GPa": null, "e_C_per_m2": null, "d_pC_per_N": null}, "ground_state": {"method": "r²SCAN+rVV10", "program": "dft", "energy_above_hull_meV_per_atom": 42, "magnetic_order": "none"}, "notes_on_the_results": {"notes": ["No reliable coefficients were found. With the atoms free, the lowest eigenvalue of the elastic constants, which counts a shear's constant twice, is −108.5 GPa, and still −10.4 GPa with the vibrations and strains stiffened by their likely error, so in this method the structure is mechanically unstable. The lowest eigenvalue belongs to the strain ε₄, with x along a and y in the plane of a and b. What the strained cells gave in r²SCAN+rVV10 follows. Those numbers are for a cell that is held in this shape, and don't count as results. Elastic constants, with the atoms free and no field: C₁₁ = 135, C₁₂ = 24.8, C₁₃ = 8.3, C₃₃ = 38.4 and C₄₄ = −54.3 GPa. Piezoelectric stress coefficient, with x along a and y in the plane of a and b: e₂₂ = 0.14 C/m².", "The lowest vibration at Γ, at 6 cm⁻¹, is too near zero to tell whether the crystal would distort.", "The remaining notes are on the crystal's structure and ground state.", "The crystal lies 42 meV per atom above another structure of this formula, one from the Materials Project in space group Pmn2_1."]}, "run_times": {"this_property": ["r²SCAN+rVV10 finite-difference Γ-point phonons with their ground state (9 atoms, 162 k-points): 2.4 min on 16 vCPUs (AMD EPYC).", "r²SCAN DFPT permittivity and Born charges with their ground state (9 atoms, 162 k-points, 1,936-point k-mesh for the field's response in a reduced basis): 6.2 min on 16 vCPUs (AMD EPYC).", "r²SCAN+rVV10 single point with Berry-phase polarisation, 3 runs (9 atoms, 200 k-points): 2.0 to 2.2 min each on 4 vCPUs (Intel Xeon), summing to 6.2 min.", "r²SCAN+rVV10 single point with Berry-phase polarisation, 2 runs (9 atoms, 200 k-points): 71 to 78 s each on 16 vCPUs (Intel Xeon).", "Together these used 3.3 vCPU-hours."]}}